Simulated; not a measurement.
{"formula": "ZrTiO4", "space_group": "P2_12_12", "property": "band gap under pressure", "method": {"name": "r²SCAN, from cells of slightly less and more volume with the shape and atoms relaxed, at 0 K", "program": "dft", "known_error": "In our tests of r²SCAN on nine mostly stiff crystals without moments, the gap's dE/d ln V was on average 1.0 eV from the measured one and its dE/dP 7 meV per GPa, though a soft crystal's error per GPa can be many times that."}, "notes": ["The remaining notes are on the crystal's structure and ground state.", "In a wide-gap oxide of Ti, V, Nb, Ta, Mo or W, the gap in r²SCAN is typically 0 to 15% below the measured edge of absorption, by our tests."], "values": {"gap_slope_with_pressure_meV_per_GPa": 21.7, "gap_slope_with_log_volume_eV": -4.51, "least_direct_gap_slope_with_log_volume_eV": -4.51, "hydrostatic_bulk_modulus_GPa": 208}, "measured": ["Measured on ZrTiO4 (columbite-type (alpha-PbO2), disordered cations, Pbcn): bulk modulus 144 GPa (ceramic, 300 K, high-pressure x-ray diffraction)."], "structure": {"cell": {"a": 4.738, "b": 5.096, "c": 5.648}, "sites": [["Zr", "2a", 0, 0, 0.0769], ["Ti", "2b", 0, 0.5, 0.4305], ["O", "4c", 0.2169, 0.6607, 0.1493], ["O", "4c", 0.2381, 0.1772, 0.375]], "relaxed_in": "r²SCAN", "starting_structure": "a calculated one from the Materials Project"}, "ground_state": {"method": "r²SCAN", "program": "dft", "energy_above_hull_meV_per_atom": 56, "band_gap_eV": 3.16, "magnetic_order": "none"}, "notes_on_the_results": {"notes": ["With 2% less and more volume (steps of 0.02 in ln V), and the shape and atoms relaxed, the pressure changes by +4.27 and −4.03 GPa, which is a bulk modulus of 208 GPa. Each 1% of volume changes a by 0.23%, b by 0.33% and c by 0.44%.", "The r²SCAN gap changes by +88 meV when squeezed and by −92 meV when stretched, so dE/d ln V is −4.51 eV and dE/dP is 21.7 meV per GPa.", "The gap stays direct, so the least direct gap has nearly the same slope.", "The remaining notes are on the crystal's structure and ground state.", "Another structure of this formula, one from Alexandria in space group P2/c, lies 52 meV per atom below the crystal."]}, "run_times": {"this_property": ["r²SCAN relaxation in a fixed cell, 4 runs (12 atoms, 300 k-points): from 18 s (2 steps) to 70 s (5 steps) on 4 vCPUs, summing to 2.6 min.", "r²SCAN relaxation in a fixed cell, 2 runs (12 atoms, 300 k-points): 9 s (4 steps) and 10 s (3 steps) on 16 vCPUs (AMD EPYC).", "r²SCAN single point with band energies, 3 runs (12 atoms, 72 k-points): from 26 s (bands at 66 k-points) to 28 s (bands at 72 k-points) on 4 vCPUs (Intel Xeon), summing to 81 s.", "Together these used 21 vCPU-minutes."]}}